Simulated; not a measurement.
{"formula": "Nb3Pb", "space_group": "Pm-3n", "property": "electric field gradients and quadrupole couplings", "method": {"name": "r²SCAN", "program": "dft", "known_error": "In our tests on 74 crystals, none a known magnet or with a U, 83 quadrupole couplings lay typically 10% from the measured ones, but small ones can be far off, and in four salts with nearly degenerate d orbitals Fe's Mössbauer splittings were mostly 1.6 to 3 times too large."}, "notes": ["The gradients are for atoms at rest. Vzz is the tensor's principal value of largest size. A coupling is the size of eQVzz/h, for the isotope's tabulated quadrupole moment Q (Stone, IAEA, INDC(NDS)-0833, 2021).", "Spin–orbit coupling is left out, which can move the gradients at and beside Pb. In our tests it moved some heavy elements' by next to nothing, and Bi's in Bi₂Se₃ by over half.", "The gradients are those of the magnetic state, whose order, uneven filling of the orbitals or slight distortion can give a site a gradient or an asymmetry that the structure's symmetry forbids. Where it makes a site's atoms differ, the largest is given. An NQR line leaves out the hyperfine field of that order, which would split it."], "caution": "The crystal's structure or ground state is in some doubt; see the notes after the results.", "structure": {"cell": {"a": 5.352}, "sites": [["Nb", "6c", 0.25, 0, 0.5], ["Pb", "2a", 0, 0, 0]], "relaxed_in": "r²SCAN", "starting_structure": "a measured one from the Crystallography Open Database"}, "values": {"sites": {"Nb": {"Vzz_1e21_V_per_m2": 2.6, "asymmetry": 0.0, "Vzz_axis": "along ⟨100⟩ (towards a neighbouring Nb)", "isotope": "93Nb", "quadrupole_coupling_size_MHz": 20.1, "highest_NQR_line_MHz": 3.35}, "Pb": {"Vzz_1e21_V_per_m2": 0.0}}}, "ground_state": {"method": "r²SCAN", "program": "dft", "energy_above_hull_meV_per_atom": 34, "magnetic_order": "ferromagnetic", "kind_of_order_is_decided_in_this_method": false}, "notes_on_the_results": {"notes": ["Among the atoms of Nb, Vzz lies along 3 different directions.", "By Löwdin's projections, Nb's d orbitals hold 4.36 electrons, and dxy + dx²−y² − (dxz + dyz)/2 − dz² is −0.05, with z along the axis of Vzz. These counts move charge from anions to cations, so they compare only between sites with like neighbours, and to about 0.03 electron. A positive imbalance makes Vzz more positive, but uneven p orbitals, which aren't counted, often outweigh it.", "The remaining notes are on the crystal's structure and ground state.", "DFT often gives a metal weak moments that the real one lacks, so this one's may not be real."]}, "run_times": {"this_property": ["r²SCAN single point with electric field gradients (8 atoms, 2,916 k-points, spin-polarised): 25 s on 16 vCPUs (AMD EPYC).", "r²SCAN single point with electric field gradients (8 atoms, 1,372 k-points, spin-polarised): 41 s on 4 vCPUs (AMD EPYC).", "r²SCAN single point (8 atoms, 9×9×9 k-mesh, spin-polarised): 40 s on 4 vCPUs (AMD EPYC).", "Together these used 12 vCPU-minutes."]}}